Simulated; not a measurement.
{"formula": "K3PdSc2O6", "space_group": "C2/m", "property": "magnetic ground state among collinear orders", "method": {"name": "r²SCAN", "program": "dft", "known_error": "On insulators without a U in our tests, it told rightly whether a magnet has a net moment or is an antiferromagnet in 124 of 135, missed measured ordered moments by 0.4 μB on average, and gave an order to 9 of 22 that really have none. Its competing phases and elements may have used any of our builds. Put on one zero, their energies agreed within 0.13 meV per atom in nine of ten, but about one magnetic run in fifty ended in another state."}, "notes": ["The moments are spins alone, and a site's is that within a sphere whose radius is about 0.4 of its atom's shortest bond.", "A label such as O1 counts that element's sites, in the structure's order."], "caution": "Some of these results are doubtful; see the notes after them.", "values": {"magnetic_order": "antiferromagnetic", "kind_of_order_is_decided_in_this_method": true, "net_moment_μB_per_formula_unit": 0.0, "site_moments_μB": {"Pd": [0.54, -0.54], "O1": [0.17, -0.17]}, "list_of_orders": [{"order": "the ground state's order (spins opposed in none of the Pd–Pd pairs at 5.51 Å and all at 6.40 Å)", "energy_meV_per_magnetic_atom": -3.3}, {"order": "spins opposed in all of the Pd–Pd pairs at 5.51 Å and all at 6.40 Å", "energy_meV_per_magnetic_atom": -2.7}, {"order": "spins opposed in half of the Pd–Pd pairs at 5.51 Å and none at 6.40 Å", "energy_meV_per_magnetic_atom": -1.0}, {"order": "parallel spins", "energy_meV_per_magnetic_atom": 0}]}, "structure": {"cell": {"a": 5.665, "b": 9.464, "c": 6.404, "beta": 108.39}, "sites": [["K", "2a", 0, 0, 0], ["K", "4g", 0, 0.3352, 0], ["Pd", "2d", 0, 0.5, 0.5], ["Sc", "4h", 0, 0.1641, 0.5], ["O", "4i", 0.2041, 0, 0.6946], ["O", "8j", 0.2246, 0.335, 0.6753]], "relaxed_in": "r²SCAN", "starting_structure": "a calculated one from the Alexandria database"}, "ground_state": {"method": "r²SCAN", "program": "dft", "energy_above_hull_meV_per_atom": 51}, "notes_on_the_results": {"notes": ["By their coarse meshes of k-points, the list's energies can be several meV off.", "Spins are parallel out to 5.67 Å, and opposed in all of the Pd–Pd pairs at 6.40 Å and in all at 7.09 Å. The spins form alternating (001) layers, 6.1 Å apart.", "This is the lowest state found from seven collinear starts. The list's distances and energies, per Pd, are from rougher runs with fewer k-points, on the structure relaxed from parallel spins. With the full k-points, and relaxed only where that promised a gain, this state lies 1.4 meV per Pd below parallel spins. Relaxing this order promised next to no gain, so its structure is the one to which the parallel start relaxed. The list leaves out further states, from +0.4 up.", "Without a U, the gap in r²SCAN of a compound with moments on an open d shell can be several times too narrow."]}}